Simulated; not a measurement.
{"formula": "Sb2TeS2", "space_group": "C2/m", "property": "electric field gradients and quadrupole couplings", "method": {"name": "r²SCAN+rVV10", "program": "dft", "known_error": "In our tests on 74 crystals, 83 quadrupole couplings of various elements lay typically 10% from the measured ones, and within 25% four times in five, though small ones can be far off."}, "notes": ["The gradients are for atoms at rest. Vzz is the tensor's principal value of largest size. A coupling is the size of eQVzz/h, for the isotope's tabulated quadrupole moment Q (Stone, IAEA, INDC(NDS)-0833, 2021). A site's number counts its element's sites in the structure's order.", "Spin–orbit coupling is left out, which can move the gradients at and beside Sb and Te. In our tests it moved some heavy elements' by next to nothing, and Bi's in Bi₂Se₃ by over half.", "The remaining notes are on the crystal's structure and ground state.", "Without spin–orbit coupling, a narrow gap in r²SCAN+rVV10 of a compound of Sb, Te, Hg or Tl can be too wide as well as too narrow.", "With spin–orbit coupling a gap in r²SCAN+rVV10 is usually too narrow, so it needn't be nearer the real one than the gap without."], "caution": "Some of these results are doubtful; see the notes after them.", "structure": {"cell": {"a": 20.383, "b": 3.92, "c": 8.833, "beta": 121.27}, "sites": [["Sb", "4i", 0.1386, 0, 0.3839], ["Sb", "4i", 0.3423, 0, 0.1831], ["Te", "4i", 0.2728, 0, 0.7183], ["S", "4i", 0.0875, 0, 0.8503], ["S", "4i", 0.4202, 0, 0.5122]], "relaxed_in": "r²SCAN+rVV10", "starting_structure": "a calculated one from the Alexandria database"}, "values": {"sites": {"Sb1": {"Vzz_1e21_V_per_m2": -20.7, "asymmetry": 0.2, "Vzz_axis": "towards a neighbouring Te", "isotope": "121Sb", "quadrupole_coupling_size_MHz": 272, "highest_NQR_line_MHz": 80.8}, "Sb2": {"Vzz_1e21_V_per_m2": -19.4, "asymmetry": 0.26, "Vzz_axis": "at 50° to its shortest bond (to S)", "isotope": "121Sb", "quadrupole_coupling_size_MHz": 255, "highest_NQR_line_MHz": 75.4}, "Te": {"Vzz_1e21_V_per_m2": 35.0, "asymmetry": 0.86}, "S1": {"Vzz_1e21_V_per_m2": -15.6, "asymmetry": 0.62, "isotope": "33S", "quadrupole_coupling_size_MHz": 26.3, "highest_NQR_line_MHz": 13.9}, "S2": {"Vzz_1e21_V_per_m2": 7.38, "asymmetry": 0.88, "isotope": "33S", "quadrupole_coupling_size_MHz": 12.4, "highest_NQR_line_MHz": 6.94}}}, "ground_state": {"method": "r²SCAN+rVV10", "program": "dft", "energy_above_hull_meV_per_atom": 115, "magnetic_order": "none"}, "notes_on_the_results": {"notes": ["By Löwdin's projections, Sb1's p orbital along the axis of Vzz holds 0.97 electrons, and the two across it 0.81 each on average; Sb2's p orbital along the axis of Vzz holds 0.96 electrons, and the two across it 0.77 each on average. These counts move charge from anions to cations, so they compare only between sites with like neighbours, and to about 0.03 electron. In our tests an imbalance of under 0.2 electron followed the gradient poorly.", "Where the asymmetry is near 1, Vzz's sign and axis say little.", "The remaining notes are on the crystal's structure and ground state.", "The crystal's relaxation moved far from the starting structure.", "Another structure of this formula, one built by analogy with a form of Sb₂TeSe₂, in space group R3m, whose strongest bonds, judged by their lengths, form layers, lies 72 meV per atom below the crystal."]}, "run_times": {"this_property": ["r²SCAN+rVV10 single point with electric field gradients (10 atoms, 160 k-points): 11 s on 16 vCPUs (AMD EPYC).", "r²SCAN+rVV10 single point (10 atoms, 160 k-points): 12 s on 16 vCPUs (AMD EPYC).", "Together these used 6.1 vCPU-minutes."]}}